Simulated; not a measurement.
{"formula": "La8CoGa2", "space_group": "C2/m", "property": "magnetic ground state among collinear orders", "method": {"name": "r²SCAN", "program": "dft", "known_error": "On metals of V to Ni other than oxides and halides in our tests, it told rightly whether a magnet has a net moment or is an antiferromagnet in 82 of 96, made strong magnets' net moments 14% too large on average, and gave moments to 13 of 22 that have no magnetic order. Its competing phases and elements may have used any of our builds. Put on one zero, their energies agreed within 0.13 meV per atom in nine of ten, but about one magnetic run in fifty ended in another state."}, "notes": ["The moments are spins alone, and a site's is that within a sphere whose radius is about 0.4 of its atom's shortest bond.", "A label such as La4 counts that element's sites, in the structure's order.", "Moments that are too large can reverse the polarisation's sign, as they do in iron.", "r²SCAN puts the magnetic metals Cr, Fe and Co too low in energy beside many of their compounds, so one that has been made can seem unstable, most of all where that element is among its competing phases.", "In our tests r²SCAN made most magnetic metals' net moments too large, a few by over half. A weak moment can be several times too large, and even a large one may not be real."], "caution": "Some of these results are doubtful; see the notes after them.", "structure": {"cell": {"a": 19.364, "b": 5.13, "c": 6.9, "beta": 106.5}, "sites": [["La", "4i", 0.0889, 0, 0.4405], ["La", "4i", 0.1564, 0, 0.9655], ["La", "4i", 0.2875, 0, 0.7108], ["La", "4i", 0.483, 0, 0.2024], ["Co", "2a", 0, 0, 0], ["Ga", "4i", 0.3213, 0, 0.2828]], "relaxed_in": "r²SCAN", "starting_structure": "a calculated one from the Alexandria database"}, "values": {"magnetic_order": "ferromagnetic", "kind_of_order_is_decided_in_this_method": true, "net_moment_μB_per_formula_unit": 1.06, "magnetisation_T": 0.038, "site_moments_μB": {"La4": -0.05, "Co": 1.41}, "spin_polarisation_at_fermi_level_percent": -2, "list_of_orders": [{"order": "parallel spins", "energy_meV_per_magnetic_atom": 0}, {"order": "spins opposed in none of the Co–Co pairs at 5.13 Å, none at 6.90 Å and all at 10.02 Å", "energy_meV_per_magnetic_atom": 6.4}, {"order": "spins opposed in all of the Co–Co pairs at 5.13 Å, none at 6.90 Å and half at 10.02 Å", "energy_meV_per_magnetic_atom": 7.1}, {"order": "spins opposed in none of the Co–Co pairs at 5.13 Å, half at 6.90 Å and none at 10.02 Å", "energy_meV_per_magnetic_atom": 13.3}]}, "ground_state": {"method": "r²SCAN", "program": "dft", "energy_above_hull_meV_per_atom": 37}, "notes_on_the_results": {"notes": ["By their coarse meshes of k-points, the list's energies can be several meV off.", "The polarisation is averaged over about 0.1 eV, and is negative since it favours the minority spin.", "This is the lowest state found from 12 collinear starts. The list's distances and energies, per Co, are from rougher runs with fewer k-points, on the structure relaxed from parallel spins. With the full k-points, and relaxed only where that promised a gain, the best other state lies 4.9 meV per Co higher. The list leaves out further states, from +19.6 up."]}}